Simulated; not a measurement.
{"formula": "C8H5LiO4", "space_group": "P2_1/c", "property": "electric field gradients and quadrupole couplings", "method": {"name": "r²SCAN+rVV10", "program": "dft", "known_error": "In our tests on 74 crystals, 83 quadrupole couplings of various elements lay typically 10% from the measured ones, and within 25% four times in five, though small ones can be far off."}, "notes": ["The gradients are for atoms at rest. Vzz is the tensor's principal value of largest size. A coupling is the size of eQVzz/h, for the isotope's tabulated quadrupole moment Q (Stone, IAEA, INDC(NDS)-0833, 2021). A site's number counts its element's sites in the structure's order.", "Our tests had no ²H. Where water or a CH₃, NH₃ or NH₄ group turns, a measured coupling is an average, and can be far smaller.", "The remaining notes are on the crystal's structure and ground state.", "The gap in r²SCAN+rVV10 is typically 20 to 30% too narrow, by our tests."], "caution": "Some of these results are doubtful; see the notes after them.", "values": {"sites": {"Li": {"Vzz_1e21_V_per_m2": 0.06, "asymmetry": 0.59, "Vzz_axis": "at 71° to its shortest bond (to O)", "isotope": "7Li", "quadrupole_coupling_size_MHz": 0.058, "highest_NQR_line_MHz": 0.031}, "H1": {"Vzz_1e21_V_per_m2": 2.8, "asymmetry": 0.05, "isotope": "2H", "quadrupole_coupling_size_MHz": 0.194, "highest_NQR_line_MHz": 0.147}, "H2": {"Vzz_1e21_V_per_m2": 2.89, "asymmetry": 0.03, "isotope": "2H", "quadrupole_coupling_size_MHz": 0.2, "highest_NQR_line_MHz": 0.151}, "H3": {"Vzz_1e21_V_per_m2": 2.79, "asymmetry": 0.07, "isotope": "2H", "quadrupole_coupling_size_MHz": 0.193, "highest_NQR_line_MHz": 0.148}, "H4": {"Vzz_1e21_V_per_m2": 2.34, "asymmetry": 0.14, "isotope": "2H", "quadrupole_coupling_size_MHz": 0.162, "highest_NQR_line_MHz": 0.127}, "H5": {"Vzz_1e21_V_per_m2": 2.89, "asymmetry": 0.03, "isotope": "2H", "quadrupole_coupling_size_MHz": 0.2, "highest_NQR_line_MHz": 0.151}, "C1": {"Vzz_1e21_V_per_m2": 3.1, "asymmetry": 0.02}, "C2": {"Vzz_1e21_V_per_m2": 3.81, "asymmetry": 0.08}, "C3": {"Vzz_1e21_V_per_m2": 3.76, "asymmetry": 0.13}, "C4": {"Vzz_1e21_V_per_m2": 2.2, "asymmetry": 0.52}, "C5": {"Vzz_1e21_V_per_m2": 4.05, "asymmetry": 0.38}, "C6": {"Vzz_1e21_V_per_m2": 1.95, "asymmetry": 0.79}, "C7": {"Vzz_1e21_V_per_m2": 3.7, "asymmetry": 0.05}, "C8": {"Vzz_1e21_V_per_m2": 3.75, "asymmetry": 0.83}, "O1": {"Vzz_1e21_V_per_m2": -12.9, "asymmetry": 0.58, "isotope": "17O", "quadrupole_coupling_size_MHz": 7.97, "highest_NQR_line_MHz": 2.26}, "O2": {"Vzz_1e21_V_per_m2": -14.0, "asymmetry": 0.33, "isotope": "17O", "quadrupole_coupling_size_MHz": 8.69, "highest_NQR_line_MHz": 2.55}, "O3": {"Vzz_1e21_V_per_m2": 12.6, "asymmetry": 0.25, "isotope": "17O", "quadrupole_coupling_size_MHz": 7.82, "highest_NQR_line_MHz": 2.32}, "O4": {"Vzz_1e21_V_per_m2": -12.8, "asymmetry": 0.67, "isotope": "17O", "quadrupole_coupling_size_MHz": 7.93, "highest_NQR_line_MHz": 2.22}}}, "structure": {"cell": {"a": 5.036, "b": 15.908, "c": 8.291, "beta": 88.6}, "sites": [["Li", "4e", 0.1996, 0.052, 0.0421], ["H", "4e", 0.0499, 0.1876, 0.1451], ["H", "4e", 0.0837, 0.5521, 0.9477], ["H", "4e", 0.1574, 0.1636, 0.694], ["H", "4e", 0.4213, 0.0397, 0.7504], ["H", "4e", 0.4336, 0.2383, 0.3265], ["C", "4e", -0.0019, 0.68, 0.8885], ["C", "4e", 0.0598, 0.7362, 0.4158], ["C", "4e", 0.1349, 0.6173, 0.9673], ["C", "4e", 0.2664, 0.7146, 0.5172], ["C", "4e", 0.3295, 0.6245, 0.5486], ["C", "4e", 0.3382, 0.6382, 0.0719], ["C", "4e", 0.4084, 0.7221, 0.093], ["C", "4e", 0.4655, 0.5731, 0.1709], ["O", "4e", 0.1631, 0.5692, 0.5113], ["O", "4e", 0.3446, 0.0878, 0.2428], ["O", "4e", 0.351, 0.4989, 0.1643], ["O", "4e", 0.4489, 0.1074, 0.8892]], "relaxed_in": "r²SCAN+rVV10", "starting_structure": "a measured one from the Crystallography Open Database"}, "ground_state": {"method": "r²SCAN+rVV10", "program": "dft", "energy_above_hull_meV_per_atom": 156, "magnetic_order": "none"}, "notes_on_the_results": {"notes": ["Where the asymmetry is near 1, Vzz's sign and axis say little.", "The remaining notes are on the crystal's structure and ground state.", "Its volume ends 5% smaller than in the measured structure from which it began."]}, "run_times": {"this_property": ["r²SCAN+rVV10 single point with electric field gradients (72 atoms, 64 k-points): 30 s on 16 vCPUs (AMD EPYC)."]}}